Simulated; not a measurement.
{"formula": "Rb3IBrF", "space_group": "C2/m", "property": "electric field gradients and quadrupole couplings", "method": {"name": "r²SCAN+rVV10", "program": "dft", "known_error": "In our tests on 74 crystals, 83 quadrupole couplings of various elements lay typically 10% from the measured ones, and within 25% four times in five, though small ones can be far off."}, "notes": ["The gradients are for atoms at rest. Vzz is the tensor's principal value of largest size. A coupling is the size of eQVzz/h, for the isotope's tabulated quadrupole moment Q (Stone, IAEA, INDC(NDS)-0833, 2021). A site's number counts its element's sites in the structure's order.", "Spin–orbit coupling is left out, which can move the gradients at and beside I. In our tests it moved some heavy elements' by next to nothing, and Bi's in Bi₂Se₃ by over half.", "The remaining notes are on the crystal's structure and ground state.", "The gap of a halide in r²SCAN+rVV10 is typically 25 to 35% too narrow, by our tests.", "With spin–orbit coupling a gap in r²SCAN+rVV10 is usually too narrow, so it needn't be nearer the real one than the gap without."], "caution": "Some of these results are doubtful; see the notes after them.", "values": {"sites": {"Rb1": {"Vzz_1e21_V_per_m2": -9.05, "asymmetry": 0.18, "isotope": "87Rb", "quadrupole_coupling_size_MHz": 29.2, "highest_NQR_line_MHz": 14.7}, "Rb2": {"Vzz_1e21_V_per_m2": -4.64, "asymmetry": 0.12, "isotope": "87Rb", "quadrupole_coupling_size_MHz": 15.0, "highest_NQR_line_MHz": 7.51}, "Rb3": {"Vzz_1e21_V_per_m2": -4.71, "asymmetry": 0.09, "isotope": "87Rb", "quadrupole_coupling_size_MHz": 15.2, "highest_NQR_line_MHz": 7.62}, "I": {"Vzz_1e21_V_per_m2": -1.72, "asymmetry": 0.88, "isotope": "127I", "quadrupole_coupling_size_MHz": 28.6, "highest_NQR_line_MHz": 7.71}, "Br": {"Vzz_1e21_V_per_m2": -0.92, "asymmetry": 0.84, "Vzz_axis": "towards a neighbouring Rb", "isotope": "79Br", "quadrupole_coupling_size_MHz": 6.84, "highest_NQR_line_MHz": 3.8}, "F": {"Vzz_1e21_V_per_m2": 0.49, "asymmetry": 0.88}}}, "structure": {"cell": {"a": 18.492, "b": 5.381, "c": 9.431, "beta": 104.69}, "sites": [["Rb", "4i", 0.001, 0, 0.271], ["Rb", "4i", 0.348, 0, 0.6602], ["Rb", "4i", 0.3531, 0, 0.1921], ["I", "4i", 0.1493, 0, 0.0741], ["Br", "4i", 0.1537, 0, 0.576], ["F", "4i", 0.4975, 0, 0.7244]], "relaxed_in": "r²SCAN+rVV10", "starting_structure": "a calculated one from the Alexandria database"}, "ground_state": {"method": "r²SCAN+rVV10", "program": "dft", "energy_above_hull_meV_per_atom": 63, "magnetic_order": "none"}, "notes_on_the_results": {"notes": ["By Löwdin's projections, Br's p orbital along the axis of Vzz holds 1.93 electrons, and the two across it 1.93 each on average. These counts move charge from anions to cations, so they compare only between sites with like neighbours, and to about 0.03 electron. In our tests an imbalance of under 0.2 electron followed the gradient poorly.", "Where the asymmetry is near 1, Vzz's sign and axis say little."]}, "run_times": {"this_property": ["r²SCAN+rVV10 single point with electric field gradients (12 atoms, 96 k-points): 16 s on 16 vCPUs (Intel Xeon).", "r²SCAN+rVV10 single point (12 atoms, 96 k-points): 11 s on 16 vCPUs (AMD EPYC).", "Together these used 7.2 vCPU-minutes."]}}